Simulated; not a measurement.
{"material": "amorphous La₀.₅Ta₀.₅O₁.₂₂N₀.₅₂ on 3C-SiC", "family": "amorphous insulators on silicon, germanium and other cubic channels", "design": {"channel": "3C-SiC", "host": "Ta", "guest": "La", "share": 0.5, "nitrogen": 0.3}, "what": "one periodic stack of amorphous La₀.₅Ta₀.₅O₁.₂₂N₀.₅₂ and 3C-SiC(001), with two interfaces", "formula": "La14Ta14C60N20O46Si70", "method": "A stack is periodic, with two abrupt interfaces on 3C-SiC(001), and has no native oxide, interlayer, hydrogen or fixed charge. Both of the channel's faces end in Si. The insulator has just enough extra anions to take the electrons of the faces' cut bonds. The insulator was melted and quenched between the faces by the learned potential PET-MAD, with every mass set to 25 u, under restraints that keep the channel whole, its back bonds free of anions, the anions apart and the film unpolarised. Then r²SCAN relaxed it for up to about eight steps at one k-point, with the channel's inner planes held, and lined up the two sides by the potentials at their atoms. The insulator's edges are medians over 6 cells of the glass alone, which PET-MAD quenched and r²SCAN relaxed. They are from PBE0 with 1/ε∞ of exact exchange, in one snapshot of PET-MAD's zero-point and 300 K vibrations. The channel's edges are HSE06's at r²SCAN's lattice, with the valence edge raised as spin–orbit coupling raises r²SCAN's. The code is our DFT code, but for the channel's lattice and spin–orbit shift and the glass's ε∞, which are VASP's.", "check_against_measurements": {"summary": "This method failed its check, against internal photoemission from one group on 12 channels and photoemission from seven groups on silicon. Between channels, a change in the insulator's conduction edge over the channel's valence edge was 0.68 eV off (root mean square), where 0.5 was allowed and predicting no change gives 0.70. A change of insulator was 0.69 eV off for electrons, against 0.64, and 0.87 for holes, against 0.92. Without silica, both were about twice as far off as predicting no change. Against internal photoemission, the conduction edges of insulators other than silica lay 0.5 eV too low on silicon, on average, and 0.5 eV too high on germanium. Barriers for holes were 0.7 eV too high on average, and Al₂O₃'s and HfO₂'s on silicon 0.9 to 2.3 eV too high. Nine of the alloy channels weren't compared, SiGe among them. The channel's gap, which the barrier for electrons subtracts, is unchecked, as are the density, the permittivity and the bonds.", "properties": {}}, "caveats": ["The potential feels no long-range field, and it sets where the ions near the interface end up, and so the interface's dipole. Melting eight pairs again in r²SCAN moved their mean barriers by up to 0.7 eV, and the standard errors leave that out.", "A stack has a gap if r²SCAN gives it over 0.3 eV at its one k-point. The others are averaged in, and the mean is unsound if they are the majority.", "By our own rule, a cell is partly crystallised if its cations' strongest Bragg peak is over half a perfect crystal's. Glassy ones have 0.15 to 0.4 of it, and some lie between.", "The hybrid's gaps of these glasses can miss those of real films by about 2 eV either way. Silica's is 9.9 eV against a measured 8.9 (Afanas'ev and Stesmans, 2000)."], "this_stack": {"electron_barrier_ev": 0.736, "hole_barrier_ev": 1.287, "r2scan_gap_at_one_k_point_ev": 1.764}, "mean_of_all_stacks": {"electron_barrier_ev": 1.089, "hole_barrier_ev": 0.935, "percent_with_a_gap": 100.0}, "partly_crystallised": false, "strongest_bragg_peak_of_the_cations": 0.306, "mean_atom_of_the_channel_faces": {"bonds_to_insulator_anions": 2.0, "bonds_to_insulator_cations": 0.0, "bonds_along_the_face": 0.0, "share_with_under_four_bonds": 0.0}, "largest_force_left_ev_angstrom": 0.04, "quench_ps": 14.1, "structure_from_learned_potential": {"lattice_angstrom": [[8.708, 4.354, 0.0], [-4.354, 8.708, 0.0], [0.0, 0.0, 29.887]], "sites_fractional": [["Si", 0.9828, 0.9966, 0.4321], ["Si", 0.2657, 0.0895, 0.4411], ["Si", 0.2031, 0.3986, 0.4394], ["Si", 0.4975, 0.5028, 0.4367], ["Si", 0.3959, 0.7993, 0.4383], ["Si", 0.6899, 0.9, 0.4344], ["Si", 0.631, 0.2084, 0.4438], ["Si", 0.9285, 0.3103, 0.436], ["Si", 0.8026, 0.6038, 0.4363], ["Si", 0.1017, 0.7012, 0.4366], ["C", 0.2498, 0.2461, 0.4026], ["C", 0.3422, 0.9499, 0.4032], ["C", 0.4505, 0.6518, 0.4008], ["C", 0.5547, 0.3479, 0.4047], ["C", 0.6475, 0.0564, 0.4025], ["C", 0.7476, 0.751, 0.4003], ["C", 0.855, 0.455, 0.4007], ["C", 0.9497, 0.152, 0.3985], ["C", 0.0456, 0.8474, 0.3995], ["C", 0.1514, 0.5501, 0.401], ["Si", 0.1021, 0.2004, 0.3638], ["Si", 0.1981, 0.8994, 0.364], ["Si", 0.2996, 0.5999, 0.3644], ["Si", 0.4013, 0.2962, 0.3664], ["Si", 0.4951, 0.0035, 0.366], ["Si", 0.5982, 0.6998, 0.3637], ["Si", 0.7025, 0.4005, 0.3652], ["Si", 0.7983, 0.1022, 0.3637], ["Si", 0.898, 0.7982, 0.3632], ["Si", 0.0034, 0.5018, 0.364], ["C", 0.15, 0.05, 0.3278], ["C", 0.45, 0.15, 0.3278], ["C", 0.35, 0.45, 0.3278], ["C", 0.65, 0.55, 0.3278], ["C", 0.55, 0.85, 0.3278], ["C", 0.85, 0.95, 0.3278], ["C", 0.75, 0.25, 0.3278], ["C", 0.05, 0.35, 0.3278], ["C", 0.95, 0.65, 0.3278], ["C", 0.25, 0.75, 0.3278], ["Si", 0.0, 0.0, 0.2914], ["Si", 0.3, 0.1, 0.2914], ["Si", 0.2, 0.4, 0.2914], ["Si", 0.5, 0.5, 0.2914], ["Si", 0.4, 0.8, 0.2914], ["Si", 0.7, 0.9, 0.2914], ["Si", 0.6, 0.2, 0.2914], ["Si", 0.9, 0.3, 0.2914], ["Si", 0.8, 0.6, 0.2914], ["Si", 0.1, 0.7, 0.2914], ["C", 0.25, 0.25, 0.255], ["C", 0.35, 0.95, 0.255], ["C", 0.45, 0.65, 0.255], ["C", 0.55, 0.35, 0.255], ["C", 0.65, 0.05, 0.255], ["C", 0.75, 0.75, 0.255], ["C", 0.85, 0.45, 0.255], ["C", 0.95, 0.15, 0.255], ["C", 0.05, 0.85, 0.255], ["C", 0.15, 0.55, 0.255], ["Si", 0.1, 0.2, 0.2185], ["Si", 0.2, 0.9, 0.2185], ["Si", 0.3, 0.6, 0.2185], ["Si", 0.4, 0.3, 0.2185], ["Si", 0.5, 1.0, 0.2185], ["Si", 0.6, 0.7, 0.2185], ["Si", 0.7, 0.4, 0.2185], ["Si", 0.8, 0.1, 0.2185], ["Si", 0.9, 0.8, 0.2185], ["Si", 1.0, 0.5, 0.2185], ["C", 0.15, 0.05, 0.1821], ["C", 0.45, 0.15, 0.1821], ["C", 0.35, 0.45, 0.1821], ["C", 0.65, 0.55, 0.1821], ["C", 0.55, 0.85, 0.1821], ["C", 0.85, 0.95, 0.1821], ["C", 0.75, 0.25, 0.1821], ["C", 0.05, 0.35, 0.1821], ["C", 0.95, 0.65, 0.1821], ["C", 0.25, 0.75, 0.1821], ["Si", 0.0, 0.0, 0.1457], ["Si", 0.3, 0.1, 0.1457], ["Si", 0.2, 0.4, 0.1457], ["Si", 0.5, 0.5, 0.1457], ["Si", 0.4, 0.8, 0.1457], ["Si", 0.7, 0.9, 0.1457], ["Si", 0.6, 0.2, 0.1457], ["Si", 0.9, 0.3, 0.1457], ["Si", 0.8, 0.6, 0.1457], ["Si", 0.1, 0.7, 0.1457], ["C", 0.25, 0.25, 0.1093], ["C", 0.35, 0.95, 0.1093], ["C", 0.45, 0.65, 0.1093], ["C", 0.55, 0.35, 0.1093], ["C", 0.65, 0.05, 0.1093], ["C", 0.75, 0.75, 0.1093], ["C", 0.85, 0.45, 0.1093], ["C", 0.95, 0.15, 0.1093], ["C", 0.05, 0.85, 0.1093], ["C", 0.15, 0.55, 0.1093], ["Si", 0.0992, 0.1964, 0.0724], ["Si", 0.1966, 0.8962, 0.0709], ["Si", 0.3009, 0.5946, 0.073], ["Si", 0.4015, 0.2953, 0.0731], ["Si", 0.5001, 0.9992, 0.0728], ["Si", 0.5995, 0.7016, 0.0734], ["Si", 0.6984, 0.4026, 0.0738], ["Si", 0.7992, 0.1038, 0.0729], ["Si", 0.9032, 0.8024, 0.072], ["Si", 0.0015, 0.4994, 0.0736], ["C", 0.1453, 0.0443, 0.032], ["C", 0.451, 0.1454, 0.0355], ["C", 0.3521, 0.4421, 0.0373], ["C", 0.649, 0.5531, 0.0369], ["C", 0.5506, 0.8497, 0.0358], ["C", 0.8506, 0.9553, 0.0345], ["C", 0.7476, 0.2561, 0.0367], ["C", 0.0505, 0.3481, 0.0382], ["C", 0.9528, 0.6512, 0.0356], ["C", 0.2485, 0.742, 0.0357], ["Si", 0.983, 0.0299, 0.9951], ["Si", 0.3043, 0.0893, 0.997], ["Si", 0.2062, 0.3745, 0.0004], ["Si", 0.499, 0.4975, 0.0024], ["Si", 0.397, 0.7965, 0.0011], ["Si", 0.6997, 0.9045, 0.0005], ["Si", 0.5987, 0.2029, 0.0005], ["Si", 0.8963, 0.3235, 0.0031], ["Si", 0.7979, 0.6081, 0.0022], ["Si", 0.1118, 0.6619, 0.9987], ["N", 0.9364, 0.1359, 0.8631], ["Ta", 0.9475, 0.7327, 0.5327], ["O", 0.6309, 0.6654, 0.7007], ["O", 0.7894, 0.2604, 0.4627], ["O", 0.3428, 0.6023, 0.6329], ["N", 0.7658, 0.4075, 0.7367], ["O", 0.2319, 0.3105, 0.6352], ["O", 0.0146, 0.9416, 0.6578], ["La", 0.1784, 0.1422, 0.8922], ["O", 0.2622, 0.6175, 0.8117], ["O", 0.8459, 0.4655, 0.9756], ["Ta", 0.0001, 0.8065, 0.8982], ["N", 0.3789, 0.0826, 0.7372], ["O", 0.4409, 0.6355, 0.5445], ["N", 0.4715, 0.3042, 0.5785], ["Ta", 0.1488, 0.0516, 0.7601], ["Ta", 0.81, 0.1334, 0.9189], ["O", 0.4492, 0.6446, 0.9753], ["La", 0.1898, 0.8017, 0.6322], ["O", 0.653, 0.5519, 0.4632], ["O", 0.5905, 0.1771, 0.4952], ["O", 0.4796, 0.5189, 0.7601], ["O", 0.8482, 0.6701, 0.748], ["N", 0.466, 0.2927, 0.6786], ["La", 0.631, 0.4553, 0.5431], ["La", 0.0056, 0.4373, 0.5891], ["O", 0.4501, 0.6715, 0.8824], ["La", 0.8107, 0.8434, 0.6823], ["N", 0.9462, 0.666, 0.4681], ["Ta", 0.4431, 0.8955, 0.7413], ["Ta", 0.8385, 0.0269, 0.8223], ["N", 0.1591, 0.5158, 0.9723], ["O", 0.9576, 0.3461, 0.6664], ["N", 0.3545, 0.9377, 0.9681], ["O", 0.8353, 0.6064, 0.5603], ["N", 0.2962, 0.0257, 0.6293], ["O", 0.3912, 0.7935, 0.689], ["N", 0.4973, 0.8044, 0.7973], ["La", 0.6457, 0.1892, 0.7175], ["N", 0.9359, 0.1879, 0.9691], ["O", 0.6249, 0.9451, 0.7238], ["Ta", 0.5238, 0.6869, 0.6489], ["O", 0.8365, 0.955, 0.4614], ["La", 0.2729, 0.3868, 0.7727], ["Ta", 0.4572, 0.6286, 0.8212], ["O", 0.3967, 0.4151, 0.8424], ["O", 0.631, 0.8205, 0.6253], ["O", 0.5501, 0.3528, 0.9746], ["O", 0.1111, 0.3628, 0.8718], ["N", 0.0619, 0.3521, 0.4691], ["O", 0.6675, 0.5458, 0.8206], ["O", 0.9477, 0.9618, 0.9417], ["O", 0.0856, 0.7521, 0.9531], ["Ta", 0.2778, 0.592, 0.5207], ["O", 0.7124, 0.1592, 0.7967], ["O", 0.8971, 0.9036, 0.5535], ["N", 0.3529, 0.4608, 0.4693], ["O", 0.7465, 0.3036, 0.8999], ["O", 0.9876, 0.6363, 0.6695], ["O", 0.2248, 0.8677, 0.7596], ["Ta", 0.991, 0.1386, 0.6534], ["O", 0.8647, 0.8447, 0.8509], ["O", 0.1887, 0.1736, 0.8057], ["O", 0.4033, 0.0937, 0.8746], ["O", 0.0202, 0.171, 0.593], ["La", 0.5523, 0.2517, 0.8521], ["N", 0.2503, 0.7399, 0.4687], ["Ta", 0.3088, 0.1558, 0.6747], ["La", 0.5, 0.902, 0.9012], ["O", 0.1123, 0.0375, 0.4636], ["O", 0.5907, 0.5201, 0.624], ["La", 0.0545, 0.7284, 0.7917], ["La", 0.2411, 0.5396, 0.8998], ["O", 0.7502, 0.7546, 0.9736], ["O", 0.3441, 0.1144, 0.4864], ["O", 0.6898, 0.0303, 0.8754], ["La", 0.79, 0.1145, 0.5364], ["O", 0.8122, 0.3248, 0.563], ["N", 0.2526, 0.2339, 0.9677], ["O", 0.2158, 0.4283, 0.5514], ["O", 0.0074, 0.6254, 0.8718], ["La", 0.9132, 0.3994, 0.8429], ["Ta", 0.941, 0.4909, 0.7105], ["Ta", 0.6762, 0.5632, 0.7563], ["O", 0.5487, 0.8502, 0.4621], ["La", 0.2757, 0.1819, 0.5538], ["N", 0.9634, 0.9807, 0.7732], ["Ta", 0.4131, 0.4014, 0.6276], ["O", 0.806, 0.1015, 0.6664], ["O", 0.1456, 0.8788, 0.8697], ["N", 0.1207, 0.6882, 0.5579], ["N", 0.1233, 0.1592, 0.7063], ["N", 0.0556, 0.4806, 0.7603], ["N", 0.6606, 0.0563, 0.9669]]}, "structure_after_r2scan": {"lattice_angstrom": [[8.708, 4.354, 0.0], [-4.354, 8.708, 0.0], [0.0, 0.0, 29.887]], "sites_fractional": [["Si", 0.9853, 0.9972, 0.432], ["Si", 0.2687, 0.0917, 0.4399], ["Si", 0.2023, 0.3978, 0.4383], ["Si", 0.4978, 0.5014, 0.4361], ["Si", 0.3971, 0.7988, 0.4375], ["Si", 0.6917, 0.9002, 0.4344], ["Si", 0.6322, 0.2009, 0.4435], ["Si", 0.9263, 0.3104, 0.4355], ["Si", 0.8045, 0.6043, 0.4357], ["Si", 0.1016, 0.7011, 0.4361], ["C", 0.2501, 0.2463, 0.4015], ["C", 0.3436, 0.9502, 0.4028], ["C", 0.4512, 0.6508, 0.4004], ["C", 0.5545, 0.3448, 0.405], ["C", 0.6495, 0.0545, 0.4015], ["C", 0.7487, 0.751, 0.4002], ["C", 0.8552, 0.4553, 0.4003], ["C", 0.9491, 0.152, 0.3985], ["C", 0.0465, 0.8479, 0.3993], ["C", 0.1512, 0.5502, 0.4005], ["Si", 0.1016, 0.2003, 0.3638], ["Si", 0.1986, 0.8997, 0.3641], ["Si", 0.2998, 0.5999, 0.3644], ["Si", 0.4016, 0.296, 0.3663], ["Si", 0.4963, 0.0029, 0.3658], ["Si", 0.599, 0.6999, 0.3639], ["Si", 0.7024, 0.3998, 0.3655], ["Si", 0.799, 0.1018, 0.3636], ["Si", 0.8987, 0.7986, 0.3633], ["Si", 0.0033, 0.5019, 0.3639], ["C", 0.15, 0.05, 0.3278], ["C", 0.45, 0.15, 0.3278], ["C", 0.35, 0.45, 0.3278], ["C", 0.65, 0.55, 0.3278], ["C", 0.55, 0.85, 0.3278], ["C", 0.85, 0.95, 0.3278], ["C", 0.75, 0.25, 0.3278], ["C", 0.05, 0.35, 0.3278], ["C", 0.95, 0.65, 0.3278], ["C", 0.25, 0.75, 0.3278], ["Si", 0.0, 0.0, 0.2914], ["Si", 0.3, 0.1, 0.2914], ["Si", 0.2, 0.4, 0.2914], ["Si", 0.5, 0.5, 0.2914], ["Si", 0.4, 0.8, 0.2914], ["Si", 0.7, 0.9, 0.2914], ["Si", 0.6, 0.2, 0.2914], ["Si", 0.9, 0.3, 0.2914], ["Si", 0.8, 0.6, 0.2914], ["Si", 0.1, 0.7, 0.2914], ["C", 0.25, 0.25, 0.255], ["C", 0.35, 0.95, 0.255], ["C", 0.45, 0.65, 0.255], ["C", 0.55, 0.35, 0.255], ["C", 0.65, 0.05, 0.255], ["C", 0.75, 0.75, 0.255], ["C", 0.85, 0.45, 0.255], ["C", 0.95, 0.15, 0.255], ["C", 0.05, 0.85, 0.255], ["C", 0.15, 0.55, 0.255], ["Si", 0.1, 0.2, 0.2185], ["Si", 0.2, 0.9, 0.2185], ["Si", 0.3, 0.6, 0.2185], ["Si", 0.4, 0.3, 0.2185], ["Si", 0.5, 1.0, 0.2185], ["Si", 0.6, 0.7, 0.2185], ["Si", 0.7, 0.4, 0.2185], ["Si", 0.8, 0.1, 0.2185], ["Si", 0.9, 0.8, 0.2185], ["Si", 1.0, 0.5, 0.2185], ["C", 0.15, 0.05, 0.1821], ["C", 0.45, 0.15, 0.1821], ["C", 0.35, 0.45, 0.1821], ["C", 0.65, 0.55, 0.1821], ["C", 0.55, 0.85, 0.1821], ["C", 0.85, 0.95, 0.1821], ["C", 0.75, 0.25, 0.1821], ["C", 0.05, 0.35, 0.1821], ["C", 0.95, 0.65, 0.1821], ["C", 0.25, 0.75, 0.1821], ["Si", 0.0, 0.0, 0.1457], ["Si", 0.3, 0.1, 0.1457], ["Si", 0.2, 0.4, 0.1457], ["Si", 0.5, 0.5, 0.1457], ["Si", 0.4, 0.8, 0.1457], ["Si", 0.7, 0.9, 0.1457], ["Si", 0.6, 0.2, 0.1457], ["Si", 0.9, 0.3, 0.1457], ["Si", 0.8, 0.6, 0.1457], ["Si", 0.1, 0.7, 0.1457], ["C", 0.25, 0.25, 0.1093], ["C", 0.35, 0.95, 0.1093], ["C", 0.45, 0.65, 0.1093], ["C", 0.55, 0.35, 0.1093], ["C", 0.65, 0.05, 0.1093], ["C", 0.75, 0.75, 0.1093], ["C", 0.85, 0.45, 0.1093], ["C", 0.95, 0.15, 0.1093], ["C", 0.05, 0.85, 0.1093], ["C", 0.15, 0.55, 0.1093], ["Si", 0.0987, 0.1974, 0.0724], ["Si", 0.1965, 0.8968, 0.071], ["Si", 0.3007, 0.5953, 0.073], ["Si", 0.4017, 0.2962, 0.0731], ["Si", 0.5001, 0.9997, 0.0727], ["Si", 0.5995, 0.7021, 0.0733], ["Si", 0.6983, 0.4029, 0.0737], ["Si", 0.7992, 0.1043, 0.073], ["Si", 0.9032, 0.803, 0.072], ["Si", 0.0016, 0.5004, 0.0736], ["C", 0.1451, 0.0453, 0.0323], ["C", 0.4513, 0.1465, 0.0358], ["C", 0.3521, 0.443, 0.0375], ["C", 0.6492, 0.5538, 0.0369], ["C", 0.5509, 0.8502, 0.0358], ["C", 0.8513, 0.9561, 0.0348], ["C", 0.7477, 0.2567, 0.0369], ["C", 0.0508, 0.3495, 0.0384], ["C", 0.953, 0.6524, 0.0356], ["C", 0.2482, 0.7427, 0.0359], ["Si", 0.9833, 0.0315, 0.9955], ["Si", 0.3043, 0.0911, 0.9975], ["Si", 0.206, 0.3764, 0.0004], ["Si", 0.4993, 0.498, 0.0028], ["Si", 0.3966, 0.7974, 0.0014], ["Si", 0.7009, 0.906, 0.0008], ["Si", 0.5991, 0.2038, 0.0007], ["Si", 0.8966, 0.3246, 0.0036], ["Si", 0.798, 0.6089, 0.0024], ["Si", 0.112, 0.6634, 0.9988], ["N", 0.9451, 0.1444, 0.864], ["Ta", 0.9551, 0.741, 0.5321], ["O", 0.6337, 0.6654, 0.7009], ["O", 0.7857, 0.2656, 0.4629], ["O", 0.3544, 0.6057, 0.6322], ["N", 0.7735, 0.414, 0.7378], ["O", 0.246, 0.3217, 0.6364], ["O", 0.0315, 0.9406, 0.6592], ["La", 0.1877, 0.1507, 0.8919], ["O", 0.2759, 0.6258, 0.8143], ["O", 0.8463, 0.4665, 0.976], ["Ta", 0.0066, 0.8124, 0.8984], ["N", 0.3973, 0.0866, 0.735], ["O", 0.4425, 0.6409, 0.5431], ["N", 0.4743, 0.3238, 0.572], ["Ta", 0.1686, 0.0529, 0.7591], ["Ta", 0.8154, 0.1379, 0.9186], ["O", 0.4481, 0.6444, 0.9755], ["La", 0.2058, 0.8121, 0.6285], ["O", 0.6534, 0.5526, 0.4623], ["O", 0.6016, 0.1456, 0.4936], ["O", 0.4909, 0.5089, 0.7643], ["O", 0.8571, 0.6763, 0.7469], ["N", 0.4907, 0.2826, 0.6714], ["La", 0.645, 0.4736, 0.5424], ["La", 0.0083, 0.4495, 0.5941], ["O", 0.4571, 0.6892, 0.8835], ["La", 0.8242, 0.8412, 0.6797], ["N", 0.9471, 0.666, 0.4681], ["Ta", 0.4597, 0.8988, 0.7385], ["Ta", 0.8519, 0.0333, 0.8221], ["N", 0.159, 0.5172, 0.972], ["O", 0.9657, 0.3429, 0.6701], ["N", 0.3552, 0.9399, 0.9689], ["O", 0.8424, 0.6214, 0.5625], ["N", 0.3053, 0.0376, 0.6258], ["O", 0.4045, 0.8048, 0.6851], ["N", 0.5132, 0.8006, 0.7937], ["La", 0.6616, 0.1913, 0.7158], ["N", 0.9377, 0.1895, 0.9698], ["O", 0.6432, 0.9459, 0.7229], ["Ta", 0.535, 0.6902, 0.6478], ["O", 0.8392, 0.9544, 0.4613], ["La", 0.273, 0.3925, 0.7822], ["Ta", 0.4726, 0.6351, 0.8236], ["O", 0.4153, 0.4285, 0.8498], ["O", 0.6442, 0.8214, 0.6236], ["O", 0.55, 0.354, 0.9753], ["O", 0.1326, 0.3738, 0.8633], ["N", 0.0618, 0.3496, 0.4675], ["O", 0.6825, 0.5556, 0.8223], ["O", 0.9502, 0.9637, 0.942], ["O", 0.0912, 0.7544, 0.9529], ["Ta", 0.2807, 0.5923, 0.5197], ["O", 0.728, 0.1661, 0.7962], ["O", 0.9117, 0.9143, 0.5527], ["N", 0.3523, 0.4616, 0.4685], ["O", 0.7507, 0.3077, 0.9008], ["O", 0.9884, 0.628, 0.6673], ["O", 0.2415, 0.8685, 0.7574], ["Ta", 0.0056, 0.1401, 0.6541], ["O", 0.876, 0.8496, 0.8497], ["O", 0.2139, 0.1675, 0.8065], ["O", 0.4147, 0.1034, 0.8764], ["O", 0.0304, 0.179, 0.5941], ["La", 0.5637, 0.2557, 0.8506], ["N", 0.2508, 0.7396, 0.4681], ["Ta", 0.3253, 0.1617, 0.6726], ["La", 0.5081, 0.9131, 0.9047], ["O", 0.117, 0.0372, 0.4628], ["O", 0.6039, 0.5232, 0.623], ["La", 0.0665, 0.7373, 0.7927], ["La", 0.2501, 0.5515, 0.9009], ["O", 0.7507, 0.7553, 0.9739], ["O", 0.3474, 0.1264, 0.4845], ["O", 0.7002, 0.0331, 0.875], ["La", 0.7957, 0.1221, 0.5369], ["O", 0.8201, 0.3357, 0.5633], ["N", 0.2531, 0.2358, 0.9679], ["O", 0.207, 0.4339, 0.5505], ["O", 0.0158, 0.631, 0.8718], ["La", 0.92, 0.4095, 0.8427], ["Ta", 0.9475, 0.4933, 0.7128], ["Ta", 0.6828, 0.5699, 0.7574], ["O", 0.5497, 0.8482, 0.4611], ["La", 0.2766, 0.1943, 0.5514], ["N", 0.9832, 0.9889, 0.7747], ["Ta", 0.4281, 0.4056, 0.6252], ["O", 0.8201, 0.0978, 0.6646], ["O", 0.1544, 0.8848, 0.8709], ["N", 0.1277, 0.6958, 0.5571], ["N", 0.141, 0.1637, 0.7063], ["N", 0.0618, 0.4867, 0.7634], ["N", 0.6621, 0.058, 0.967]]}, "definitions": "The barrier for holes is the channel's valence edge less the insulator's, and that for electrons is the insulator's conduction edge less the channel's. By our own rule, the glass's valence edge passes over one filled level for every 20 anions, which in oxides usually puts it 0.2 to 0.7 eV under the highest, and with nitrogen can put it further. Its conduction edge passes over up to as many empty levels that are spread over fewer than ten atoms.", "run_times": ["r²SCAN and HSE06 on the channel's crystal in our DFT code (8 atoms): 9 s on 16 vCPUs (AMD EPYC).", "melt, quench and vibrations of the glass with PET-MAD, 6 runs (93 atoms): 2,244 to 2,349 s each on 4 vCPUs (AMD EPYC).", "r²SCAN relaxation of the glass in our DFT code, 6 runs (93 atoms): 164 to 508 s each on 16 vCPUs (AMD EPYC, Intel Xeon).", "levels of the glass in our DFT code, once with HSE06 and twice with dielectric-dependent PBE0, 6 runs (93 atoms): 208 to 1,402 s each on 16 vCPUs (AMD EPYC, Intel Xeon).", "melt and quench of the insulator on the channel with PET-MAD, 10 runs (224 atoms): 873 to 1,614 s each on 16 vCPUs (AMD EPYC).", "r²SCAN relaxation of the stack in our DFT code, 10 runs (224 atoms): 116 to 473 s each on 16 vCPUs (AMD EPYC, Intel Xeon)."]}